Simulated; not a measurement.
{"formula": "SrZrV2O8", "space_group": "P-3m1", "property": "Seebeck coefficient against doping and temperature", "of": {"carriers": "electrons"}, "method": {"name": "Boltzmann equation at a constant relaxation time, on r²SCAN's bands with spin–orbit coupling", "program": "The DFT code and BoltzTraP2 26.3.1", "known_error": "In our only tests with gaps over 1 eV in r²SCAN, on three oxides and TiCoSb, whose gaps reach 2.2 eV, it fell short of all 14 measured coefficients, typically by a third."}, "notes": ["BoltzTraP2 interpolated the bands from 70 k-points that symmetry leaves distinct, and misses further points near the edges by about 1 meV.", "Each mass is that of one parabolic band with as many electrons and the same conductivity or Seebeck coefficient.", "The values without an axis are for grains of all orientations side by side.", "While one sign of carrier conducts, the coefficient depends on how the relaxation time changes with energy, and not on its length. The second set of values has scattering in proportion to the density of states, which in doped crystals missed measurements by more, nearly always falling short, and sometimes had the wrong sign.", "Doping only moves the Fermi level in the static crystal's bands, which is crude at 10²¹ per cm³. Phonon drag and polarons are left out, and whether the crystal can be so doped or so heated isn't calculated.", "The remaining notes are on the crystal's structure and ground state.", "In our tests on thirteen oxides of pentavalent V, the gap in r²SCAN was from 13% narrower than the measured one to 30% wider, and more often wider."], "caution": "Some of these results are doubtful; see the notes after them.", "values": {"net_doping_per_cm3": [1e+18, 1e+19, 1e+20, 1e+21], "seebeck_coefficient_microvolt_per_K": {"300 K": [-589, -392, -211, -78], "600 K": [-700, -502, -308, -135], "900 K": [-756, -558, -361, -174]}, "seebeck_coefficient_with_scattering_by_density_of_states_microvolt_per_K": {"300 K": [-493, -298, -128, -39], "600 K": [-614, -416, -226, -75], "900 K": [-680, -482, -287, -112]}, "seebeck_coefficient_by_axis_microvolt_per_K": {"a": {"300 K": [-593, -397, -216, -82], "600 K": [-706, -508, -314, -139], "900 K": [-760, -562, -365, -178]}, "c": {"300 K": [-560, -364, -178, -14], "600 K": [-640, -441, -245, -62], "900 K": [-690, -491, -294, -108]}}, "conductivity_over_relaxation_time_1e18_per_ohm_m_s": {"300 K": [0.019, 0.19, 1.8, 15], "600 K": [0.016, 0.16, 1.6, 13], "900 K": [0.013, 0.13, 1.3, 11]}, "conductivity_over_relaxation_time_by_axis_1e18_per_ohm_m_s": {"a": {"300 K": [0.025, 0.25, 2.5, 21], "600 K": [0.022, 0.22, 2.1, 19], "900 K": [0.018, 0.18, 1.8, 16]}, "c": {"300 K": [0.0071, 0.071, 0.64, 2.8], "600 K": [0.0041, 0.041, 0.38, 2.1], "900 K": [0.0025, 0.025, 0.23, 1.6]}}, "fermi_level_above_the_conduction_band_bottom_eV": {"300 K": [-0.1, -0.04, 0.02, 0.14], "600 K": [-0.28, -0.16, -0.04, 0.12], "900 K": [-0.49, -0.31, -0.13, 0.08]}, "conductivity_mass_in_electron_masses": {"300 K": [1.5, 1.5, 1.5, 1.9], "600 K": [1.8, 1.8, 1.8, 2.1], "900 K": [2.2, 2.2, 2.2, 2.5]}, "seebeck_mass_in_electron_masses": {"300 K": [2.1, 2.1, 2.3, 2.7], "600 K": [2.5, 2.5, 2.5, 2.6], "900 K": [2.5, 2.5, 2.5, 2.6]}, "highest_power_factor_over_relaxation_time_1e10_W_per_m_K2_s": {"300 K": 10, "600 K": 25, "900 K": 34}, "doping_at_that_power_factor_per_cm3": {"300 K": 4e+20, "600 K": 7e+20, "900 K": 1e+21}, "seebeck_coefficient_at_that_power_factor_microvolt_per_K": {"300 K": -122, "600 K": -156, "900 K": -174}, "gap_of_these_bands_eV": 3.42}, "structure": {"cell": {"a": 5.61, "c": 6.902}, "sites": [["Sr", "1a", 0, 0, 0], ["Zr", "1b", 0, 0, 0.5], ["V", "2d", "1/3", "2/3", 0.2285], ["O", "2d", "1/3", "2/3", 0.9921], ["O", "6i", 0.1637, 0.8363, 0.3062]], "relaxed_in": "r²SCAN", "starting_structure": "a calculated one from the Alexandria database"}, "ground_state": {"method": "r²SCAN", "program": "dft", "energy_above_hull_meV_per_atom": 18, "magnetic_order": "none"}, "notes_on_the_results": {"notes": ["The bands have a gap of 3.42 eV, against a gap of 3.44 eV without spin–orbit coupling.", "Within 0.3 eV of their bottom, the conduction bands have minima at Γ (one valley) and at Γ (one valley, 0.04 eV higher).", "The highest power factor is sought among the dopings of 10¹⁷ to 10²¹ per cm³ that give the coefficient the carriers' own sign, and leave the Fermi level within 0.5 eV of the gap. At 900 K it is still rising at one of those limits."]}, "run_times": {"this_property": ["r²SCAN+SOC single point with band energies, 2 runs (12 atoms, 4×4×4 k-mesh): 9 s (bands at 38 k-points) and 11 s (bands at 52 k-points) on 16 vCPUs (Intel Xeon).", "BoltzTraP2, band interpolation and Boltzmann transport (12 atoms, 13 bands, 70 irreducible k-points): 8 s on 4 vCPUs (Intel Xeon).", "BoltzTraP2, band interpolation and search for valleys (12 atoms, 13 bands, 70 irreducible k-points): 3 s on 4 vCPUs (Intel Xeon).", "Together these used 6.1 vCPU-minutes."]}}